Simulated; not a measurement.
{"formula": "PtGe13Si17P", "space_group": "Pm", "property": "plasma frequency and Fermi velocity", "method": {"name": "r²SCAN", "program": "The DFT code and BoltzTraP2 26.3.1", "known_error": "In our tests on 28 metals, its plasma frequencies missed the measured ones by 13% in the median and were mostly too high, most of all in the magnets Fe and FeSn, at 1.7 and 2.6 times the measured."}, "notes": ["BoltzTraP2 interpolated the bands from 1716 irreducible k-points. The sums over the Fermi surface are at 300 K, without spin–orbit coupling. The plasma frequency is Drude's, unscreened. All electrons are taken to have one mean free path λ, which isn't calculated. Correlations that make electrons heavier are left out."], "values": {"plasma_frequency_eV": 1.09, "rms_fermi_velocity_1e5_m_per_s": 3.82, "resistivity_times_mean_free_path_1e-16_ohm_m2": 187, "lowest_plasma_frequency_eV": 0.34, "highest_plasma_frequency_eV": 1.74, "resistivity_times_mean_free_path_along_best_axis_1e-16_ohm_m2": 85.2, "resistivity_times_mean_free_path_along_worst_axis_1e-16_ohm_m2": null}, "structure": {"cell": {"a": 5.52, "b": 3.885, "c": 31.268, "beta": 91.26}, "sites": [["Pt", "1a", -0.0013, 0, -0.0005], ["Ge", "1a", 0.0447, 0, 0.7551], ["Ge", "1a", -0.008, 0, 0.2545], ["Ge", "1a", 0.0248, 0, 0.5063], ["Ge", "1a", 0.2324, 0, 0.1894], ["Ge", "1a", 0.2643, 0, 0.4413], ["Ge", "1a", 0.3014, 0, 0.8198], ["Ge", "1a", 0.2954, 0, 0.6915], ["Ge", "1b", 0.4614, 0.5, 0.0659], ["Ge", "1b", 0.4899, 0.5, 0.3188], ["Ge", "1b", 0.5645, 0.5, 0.8186], ["Ge", "1b", 0.5543, 0.5, 0.9435], ["Ge", "1b", 0.7301, 0.5, 0.2539], ["Ge", "1b", 0.7616, 0.5, 0.5062], ["Si", "1a", -0.0018, 0, 0.3795], ["Si", "1a", 0.0311, 0, 0.6295], ["Si", "1a", 0.0595, 0, 0.8828], ["Si", "1a", 0.2032, 0, 0.0653], ["Si", "1a", 0.2385, 0, 0.3184], ["Si", "1a", 0.2794, 0, 0.5693], ["Si", "1a", 0.9667, 0, 0.1273], ["Si", "1b", 0.5233, 0.5, 0.5696], ["Si", "1b", 0.4837, 0.5, 0.1901], ["Si", "1b", 0.5161, 0.5, 0.442], ["Si", "1b", 0.5482, 0.5, 0.6921], ["Si", "1b", 0.7231, 0.5, 0.1292], ["Si", "1b", 0.794, 0.5, 0.7544], ["Si", "1b", 0.7559, 0.5, 0.3807], ["Si", "1b", 0.7866, 0.5, 0.6303], ["Si", "1b", 0.7712, 0.5, 0.0126], ["Si", "1b", 0.8157, 0.5, 0.8823], ["P", "1a", 0.2887, 0, 0.9439]], "relaxed_in": "r²SCAN", "starting_structure": "a calculated one from the Open Quantum Materials Database"}, "ground_state": {"method": "r²SCAN", "program": "dft", "energy_above_hull_meV_per_atom": 50, "magnetic_order": "none"}, "notes_on_the_results": {"notes": ["The plasma frequency is 1.74 eV along b, 0.64 at 16° from a and 0.34 at 16° from the normal to the ab plane, with a root mean square of 1.09. On their own k-mesh, these sums have 0.065 states per eV and atom at the Fermi level.", "The resistivity times λ is 85.2 × 10⁻¹⁶ Ω m² along b, 296 at 13° from a and 1100 at 13° from the normal to the ab plane, with a harmonic mean of 187. A product of over 999 isn't given as a value, since it is only rough, and the k-mesh's noise can make it far too low."]}, "run_times": {"this_property": ["r²SCAN single point with band energies, 10 runs (32 atoms, 60 k-points): from 53 s (bands at 105 k-points) to 11 min (bands at 858 k-points) on 16 vCPUs, summing to 44 min.", "BoltzTraP2, band interpolation and Boltzmann transport, 5 runs (32 atoms): from 3 s (6 bands, 35 irreducible k-points) to 19 s (7 bands, 1,716 irreducible k-points) on 4 vCPUs (Intel Xeon), summing to 33 s.", "Together these used 12 vCPU-hours."]}}